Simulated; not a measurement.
{"formula": "Ba3RhCu", "space_group": "P2_1/m", "property": "electric field gradients and quadrupole couplings", "method": {"name": "r²SCAN", "program": "dft", "known_error": "In our tests on 74 crystals, 83 quadrupole couplings of various elements lay typically 10% from the measured ones, and within 25% four times in five, though small ones can be far off."}, "notes": ["The gradients are for atoms at rest. Vzz is the tensor's principal value of largest size. A coupling is the size of eQVzz/h, for the isotope's tabulated quadrupole moment Q (Stone, IAEA, INDC(NDS)-0833, 2021). A site's number counts its element's sites in the structure's order."], "caution": "Some of these results are doubtful; see the notes after them.", "values": {"sites": {"Ba1": {"Vzz_1e21_V_per_m2": 4.23, "asymmetry": 0.44, "isotope": "137Ba", "quadrupole_coupling_size_MHz": 24.2, "highest_NQR_line_MHz": 12.5}, "Ba2": {"Vzz_1e21_V_per_m2": 5.44, "asymmetry": 0.49, "isotope": "137Ba", "quadrupole_coupling_size_MHz": 31.1, "highest_NQR_line_MHz": 16.1}, "Ba3": {"Vzz_1e21_V_per_m2": 12.5, "asymmetry": 0.01, "isotope": "137Ba", "quadrupole_coupling_size_MHz": 71.1, "highest_NQR_line_MHz": 35.6}, "Rh": {"Vzz_1e21_V_per_m2": -4.5, "asymmetry": 0.49}, "Cu": {"Vzz_1e21_V_per_m2": -4.67, "asymmetry": 0.21, "Vzz_axis": "towards a neighbouring Rh", "isotope": "63Cu", "quadrupole_coupling_size_MHz": 24.8, "highest_NQR_line_MHz": 12.5}}}, "structure": {"cell": {"a": 7.528, "b": 4.339, "c": 11.595, "beta": 102.65}, "sites": [["Ba", "2e", 0.2217, 0.25, 0.0756], ["Ba", "2e", 0.2553, 0.25, 0.4278], ["Ba", "2e", 0.7748, 0.25, 0.2425], ["Rh", "2e", 0.906, 0.25, 0.7801], ["Cu", "2e", 0.5654, 0.25, 0.7158]], "relaxed_in": "r²SCAN", "starting_structure": "a calculated one from the Alexandria database"}, "ground_state": {"method": "r²SCAN", "program": "dft", "energy_above_hull_meV_per_atom": 69, "magnetic_order": "none"}, "notes_on_the_results": {"notes": ["By Löwdin's projections, Cu's d orbitals hold 9.78 electrons, and dxy + dx²−y² − (dxz + dyz)/2 − dz² is +0.02, with z along the axis of Vzz. These counts move charge from anions to cations, so they compare only between sites with like neighbours, and to about 0.03 electron. A positive imbalance makes Vzz more positive, but uneven p orbitals, which aren't counted, often outweigh it.", "At Ba1, Ba2, Ba3 and Rh, a coarser mesh of k-points may change the gradient by up to a quarter, or by 0.04 × 10²¹ V/m² where it is small."]}, "run_times": {"this_property": ["r²SCAN single point with electric field gradients, 2 runs (10 atoms): 28 s (540 k-points) and 60 s (1,080 k-points) on 16 vCPUs (AMD EPYC).", "r²SCAN single point (10 atoms, 252 k-points): 23 s on 16 vCPUs (AMD EPYC).", "Together these used 30 vCPU-minutes."]}}